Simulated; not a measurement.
{"formula": "ZrSe2IBr", "space_group": "P-1", "property": "effective masses", "method": {"name": "r²SCAN+rVV10 without spin–orbit coupling or phonons, as the bare bands' conductivity masses, averaged over each edge's carriers at 300 K", "program": "The DFT code and BoltzTraP2 26.3.1", "known_error": "In our tests against HSE06 with spin–orbit coupling, r²SCAN's mean masses were 8% off for the electrons of 12 semiconductors and 13% off for the holes of nine, which were mostly too light."}, "notes": ["A carrier's mass is the harmonic mean over directions.", "The distance to the next band is the least at one k-point, among the states within 0.1 eV of the edge.", "Spin–orbit coupling on its heavy atoms can change the masses markedly.", "Coordinates of k are in the reciprocal axes of the conventional cell.", "The remaining notes are on the crystal's structure and ground state.", "The gap in r²SCAN+rVV10 is typically 20 to 30% too narrow, by our tests."], "structure": {"cell": {"a": 7.052, "b": 7.134, "c": 7.4, "alpha": 67.51, "beta": 71.23, "gamma": 62.19}, "sites": [["Zr", "2i", 0.1294, 0.2234, 0.5001], ["Se", "2i", 0.0521, 0.5947, 0.1822], ["Se", "2i", 0.2567, 0.4632, 0.6152], ["I", "2i", 0.4209, 0.8333, 0.7615], ["Br", "2i", 0.1583, 0.9886, 0.27]], "relaxed_in": "r²SCAN+rVV10", "starting_structure": "a calculated one from the Open Quantum Materials Database"}, "values": {"electron_mass_mₑ": 2.9, "electron_masses_by_direction_mₑ": {"at 4° from [1−11]": 1.8, "at 13° from [1−1−1]": 2.5, "at 12° from [11−1]": 10}, "electron_mass_within_layers_mₑ": 3.1, "electron_density_of_states_mass_mₑ": 4.7, "effective_density_of_conduction_states_at_300_K_per_cm3": 2.6e+20, "conduction_bottom_at": "near k = (0.24, 0.18, −0.05)", "distance_to_the_next_conduction_band_eV": 0.52, "hole_mass_mₑ": 1.9, "hole_masses_by_direction_mₑ": {"at 9° from [01−1]": 1.1, "at 14° from [101]": 1.7, "at 18° from [1−1−1]": 7.8}, "hole_mass_within_layers_mₑ": 2.3, "hole_density_of_states_mass_mₑ": 3.3, "effective_density_of_valence_states_at_300_K_per_cm3": 1.5e+20, "valence_top_at": "near k = (0.41, 0.13, 0.61)", "distance_to_the_next_valence_band_eV": 0.24}, "ground_state": {"method": "r²SCAN+rVV10", "program": "dft", "energy_above_hull_meV_per_atom": 0, "magnetic_order": "none"}, "run_times": {"this_property": ["r²SCAN+rVV10 single point with band energies, 5 runs (10 atoms, 48 k-points): from 14 s (bands at 92 k-points) to 25 s (bands at 320 k-points) on 16 vCPUs (Intel Xeon), summing to 96 s.", "r²SCAN+rVV10 single point with band energies (10 atoms, 48 k-points, bands at 2 k-points): 22 s on 4 vCPUs (Intel Xeon).", "BoltzTraP2, band interpolation and Boltzmann transport (10 atoms, 3 bands, 594 irreducible k-points): 7 s on 4 vCPUs (AMD EPYC).", "Together these used 28 vCPU-minutes."]}}